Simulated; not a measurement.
{"formula": "CaLa2H8", "space_group": "Immm", "property": "Bader charges", "method": {"name": "r²SCAN, with Bader's analysis of the density", "program": "our DFT code", "known_error": "In our tests on over 100 crystals, our DFT code's and VASP's mean charges of an element differed by 0.01 e in the median, and by about 0.3 e at most, in perchlorates, where our DFT code's match a calculation with all the electrons."}, "notes": ["Sites are numbered by element in the order of the structure's list, and are given only where an element's atoms differ by 0.05 e or more.", "A Bader charge is not an oxidation state: in a salt it's usually smaller, and in an alloy it also counts how the atoms share the space.", "Our own script averages the atoms' charges, and gives any maximum of the density on a bond between two like atoms of a non-metal or metalloid to those atoms.", "The remaining notes are on the crystal's structure and ground state.", "The gap in r²SCAN is typically 20 to 30% too narrow, by our tests."], "structure": {"cell": {"a": 4.007, "b": 5.33, "c": 11.939}, "sites": [["Ca", "2a", 0, 0, 0], ["La", "4i", 0, 0, 0.324], ["H", "4h", 0, 0.2335, 0.5], ["H", "4j", 0.5, 0, 0.1905], ["H", "8l", 0, 0.2639, 0.1486]], "relaxed_in": "r²SCAN", "starting_structure": "a calculated one from the Alexandria database"}, "values": {"mean_charges_e": {"Ca": 1.52, "La": 1.84, "H": -0.65}, "charges_of_unlike_sites_e": {"H1": -0.68, "H2": -0.6, "H3": -0.66}, "mean_basin_volumes_Å3": {"Ca": 13.4, "La": 19.9, "H": 9.3}}, "ground_state": {"method": "r²SCAN", "program": "our DFT code", "energy_above_hull_meV_per_atom": 6, "magnetic_order": "none"}, "run_times": {"this_property": ["Our DFT code, r²SCAN single point with Bader charges (11 atoms, 320 k-points): 17 s on 4 vCPUs (Intel Xeon)."]}}